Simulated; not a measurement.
{"fragment": "P", "formula": "P", "face": "Rh(211)", "about": "Part of a network of reactions for the thermal atomic layer deposition of Rh on itself. The slab was cut from the crystal at rev-vdW-DF2's lattice (a = 3.811 Å), and is 8.4 Å thick, with its lowest 50% of atoms held. It has (111) terraces three atoms wide, between (100) steps. In rev-vdW-DF2's tests of this slab with Cl, CO and an adatom, a finer k-mesh than the energies' moved an energy of adsorption by up to 0.02 eV (1.3%), a wider cell (where the site was the same) by 0.006 eV (0.4%), and more held layers by 0.03 eV (1.7%), where the percentages are of those energies' mean size. The clean slab has no moment in rev-vdW-DF2, but r²SCAN+rVV10 has a magnetic state that is 2 meV an atom lower, which isn't used.", "method": "Plane-wave PAW DFT. rev-vdW-DF2 made the structures and vibrations, from starts that learned potentials proposed, and r²SCAN+rVV10, optB88-vdW and RPBE are single points on those structures. optB88-vdW is close kin to rev-vdW-DF2, so their agreement shows little, and RPBE has no dispersion, so it binds large fragments too weakly. A star marks what is adsorbed. Each fragment is alone in its cell on a clean face, where a film that grows is crowded and rough. Energies are electronic, with no zero-point energy unless they say so. The slab is Rh72, with its lowest 36 atoms held, in a cell of 1.07 nm² by 22.5 Å, with a dipole correction. Its k-mesh is 2×2 shifted for structures and 3×3 for energies, which are extrapolated from a Gaussian smearing of 0.2 eV. Each energy had a search for lower electronic states. rev-vdW-DF2's also tested for a magnet, and the other methods have spin only where it found one. Free molecules and solids were relaxed in rev-vdW-DF2 too, in cells and meshes of their own, and each method has one cutoff for them and the slab. Atoms count as bonded within 1.22 times the sum of their covalent radii plus 0.1 Å, and hollows of different stacking aren't told apart. Wavenumbers are with the slab held still, so by the reduced mass the stretch of a bond to one of its atoms is too low, by up to about half where that atom is much the lighter.", "search": "The learned potential PET-MAD relaxed 32 starts, which were made by docking it at random sites. Another learned potential relaxed 48 more starts. DFT relaxed 2 of the proposed structures.", "known_errors": ["Against 9 binding energies of H, O and small molecules on Ru, Rh and Ir, derived from measurements, the mean absolute error was 0.33 eV (29% of the mean size) in rev-vdW-DF2, 0.49 (43%) in r²SCAN+rVV10, 0.33 (29%) in optB88-vdW and 0.29 (25%) in RPBE. In rev-vdW-DF2, all of them were too strong. RPBE's error is mostly that of NH₃ and two alkanes, which it binds too weakly or not at all. In rev-vdW-DF2, 7 differences between them of over 0.2 eV (0.61 on average) were 25% off, and 100% had the right sign. So rev-vdW-DF2 missed our pass mark (0.2 eV and 25%, with differences under 50% off and 85% right in sign). Trends between faces are barely tested. No measured case had a halogen, a precursor or a large ligand, or was on Mo or a compound.", "No measured case had B, Si, P, a bare cluster or a C–C scission, and the error in an energy of formation grows with each atom.", "A random 75 early fragments were searched again, about three times as hard and from another seed. In rev-vdW-DF2 that found a state over 0.1 eV lower (3% of a mean formation energy) in 6 of them, by at most 0.8 eV. The larger ones among them had had about 50 to 65 starts on PET-MAD, where later ones have 112."], "formation_energy_eV": {"reaction": "PH3(g) → P* + 1.5 H2(g)", "rev-vdW-DF2": -2.93, "r²SCAN+rVV10": -3.16, "optB88-vdW": -2.78, "RPBE": -2.42, "range": "0.74 eV, 26% of their mean size (0.38 eV without RPBE)", "signs": "agree"}, "in_rev-vdW-DF2": {"bonded": "P to 5 Rh", "bonds_to_the_slab_Å": {"P1–Rh(s)": [2.31, 2.31, 2.4, 2.4, 2.65]}, "bader_charge_e": 0.02, "work_function_eV": {"clean": 5.15, "with_it": 5.19}, "d_band_centre_of_the_bonded_atoms_when_clean_eV": -1.76, "largest_move_of_a_slab_atom_Å": 0.12, "wavenumbers_cm-1": "191 245 290", "poses_and_their_eV_above_it_on_the_structures_mesh": [["P to 5 Rh", 0.0], ["P to 3 Rh", 0.65]], "structure_Å": "P1 0.00 0.00 0.43; Rh(s) -0.89 1.11 -1.40; Rh(s) 1.26 -0.65 -1.40; Rh(s) 1.54 1.89 -0.61; Rh(s) -2.28 -0.64 0.05; Rh(s) -0.17 -2.36 0.05"}, "run_times": ["a search for a fragment's poses with the learned potential PET-MAD (73 atoms): 73 s on 16 vCPUs (AMD EPYC).", "relaxations with a learned potential, and not DFT (73 atoms): 4 s on one shared H100.", "rev-vdW-DF2 relaxation of a slab, 3 runs (72 to 73 atoms): 34 to 180 s each on 16 vCPUs (AMD EPYC, Intel Xeon).", "rev-vdW-DF2 single point on a slab, with a search for lower electronic states, 3 runs (72 to 73 atoms): 15 to 287 s each on 16 vCPUs (AMD EPYC).", "r²SCAN+rVV10 single point on a slab, with a search for lower electronic states, 2 runs (72 to 73 atoms): 139 to 567 s each on 16 vCPUs (AMD EPYC, Intel Xeon).", "optB88-vdW single point on a slab, with a search for lower electronic states, 2 runs (72 to 73 atoms): 33 to 122 s each on 16 vCPUs (AMD EPYC, Intel Xeon).", "RPBE single point on a slab, with a search for lower electronic states, 2 runs (72 to 73 atoms): 38 to 42 s each on 16 vCPUs (AMD EPYC).", "rev-vdW-DF2 force constants of an adsorbate by finite differences in the DFT code (73 atoms): 90 s on 16 vCPUs (AMD EPYC)."]}